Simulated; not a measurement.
{"formula": "Ca5AgO6", "space_group": "C2/m", "property": "band gap and magnetic moments under pressure", "method": {"name": "r²SCAN, from cells of slightly less and more volume with the shape and atoms relaxed, at 0 K", "program": "dft", "known_error": "In our tests of r²SCAN on nine mostly stiff crystals without moments, the gap's dE/d ln V was on average 1.0 eV from the measured one and its dE/dP 7 meV per GPa, though a soft crystal's error per GPa can be many times that, and those tests say nothing of a magnet's slopes."}, "notes": ["The remaining notes are on the crystal's structure and ground state.", "r²SCAN can choose the wrong magnetic order, or give one to a crystal that really has none."], "caution": "Some of these results are doubtful; see the notes after them.", "values": {"gap_slope_with_pressure_meV_per_GPa": -8.2, "gap_slope_with_log_volume_eV": 0.93, "least_direct_gap_slope_with_log_volume_eV": 0.91, "log_moment_slope_with_log_volume": 0.18, "hydrostatic_bulk_modulus_GPa": 113}, "structure": {"cell": {"a": 5.944, "b": 9.978, "c": 5.945, "beta": 112.01}, "sites": [["Ag", "2a", 0, 0, 0], ["Ca", "2d", 0, 0.5, 0.5], ["Ca", "4g", 0, 0.3359, 0], ["Ca", "4h", 0, 0.1619, 0.5], ["O", "4i", 0.2662, 0, 0.7306], ["O", "8j", 0.2445, 0.1669, 0.2465]], "relaxed_in": "r²SCAN", "starting_structure": "a calculated one from the Alexandria database"}, "ground_state": {"method": "r²SCAN", "program": "dft", "energy_above_hull_meV_per_atom": 40, "band_gap_eV": 0.62, "magnetic_order": "antiferromagnetic"}, "notes_on_the_results": {"notes": ["With 2% less and more volume (steps of 0.02 in ln V), and the shape and atoms relaxed, in the same magnetic order, the pressure changes by +2.36 and −2.15 GPa, which is a bulk modulus of 113 GPa. Each 1% of volume changes a by 0.39%, b by 0.28% and c by 0.39%, and the angles too.", "The r²SCAN gap changes by −21 meV when squeezed and by +16 meV when stretched, so dE/d ln V is 0.93 eV and dE/dP is −8.2 meV per GPa.", "The least direct gap changes by −20 meV when squeezed and by +16 meV when stretched, so its dE/d ln V is 0.91 eV and its dE/dP is −8.1 meV per GPa.", "The integral of the spin density's size, which is 0.10 μB per atom, changes by −0.34% when squeezed and by +0.36% when stretched, so d ln m/d ln V is 0.18.", "A slope of under 1 eV in the volume is within the method's error, so even its sign is unsure.", "The remaining notes are on the crystal's structure and ground state.", "Without a U, the gap in r²SCAN of a compound with moments on an open d shell can be several times too narrow."]}, "run_times": {"this_property": ["r²SCAN relaxation in a fixed cell, 7 runs (24 atoms, 147 k-points, spin-polarised): from 24 s (1 step) to 44 s (4 steps) on 16 vCPUs (AMD EPYC), summing to 3.7 min.", "r²SCAN single point with band energies, 3 runs (24 atoms, 147 k-points, bands at 42 k-points, spin-polarised): 26 to 35 s each on 16 vCPUs, summing to 95 s.", "Together these used 85 vCPU-minutes."]}}